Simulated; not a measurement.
{"formula": "TiAuGa2", "space_group": "Cmcm", "property": "plasma frequency and Fermi velocity", "method": {"name": "r²SCAN", "program": "The DFT code and BoltzTraP2 26.3.1", "known_error": "In our tests on 28 metals, its plasma frequencies missed the measured ones by 13% in the median and were mostly too high, most of all in the magnets Fe and FeSn, at 1.7 and 2.6 times the measured."}, "notes": ["BoltzTraP2 interpolated the bands from 672 irreducible k-points. The sums over the Fermi surface are at 300 K, without spin–orbit coupling. The plasma frequency is Drude's, unscreened. All electrons are taken to have one mean free path λ, which isn't calculated. Correlations that make electrons heavier are left out."], "structure": {"cell": {"a": 3.107, "b": 11.802, "c": 7.111}, "sites": [["Ti", "4c", 0, 0.0413, 0.25], ["Au", "4c", 0, 0.7444, 0.25], ["Ga", "8f", 0, 0.3904, 0.0525]], "relaxed_in": "r²SCAN", "starting_structure": "a calculated one from the Alexandria database"}, "values": {"plasma_frequency_eV": 2.79, "rms_fermi_velocity_1e5_m_per_s": 4.51, "resistivity_times_mean_free_path_1e-16_ohm_m2": 29.1, "lowest_plasma_frequency_eV": 2.08, "highest_plasma_frequency_eV": 3.71, "resistivity_times_mean_free_path_along_best_axis_1e-16_ohm_m2": 16.2, "resistivity_times_mean_free_path_along_worst_axis_1e-16_ohm_m2": 52.1}, "ground_state": {"method": "r²SCAN", "program": "dft", "energy_above_hull_meV_per_atom": 75, "magnetic_order": "none"}, "notes_on_the_results": {"notes": ["The plasma frequency is 3.71 eV along a, 2.31 along b and 2.08 along c, with a root mean square of 2.79. On their own k-mesh, these sums have 0.24 states per eV and atom at the Fermi level.", "The resistivity times λ is 16.2 × 10⁻¹⁶ Ω m² along a, 44.9 along b and 52.1 along c, with a harmonic mean of 29.1.", "The remaining notes are on the crystal's structure and ground state.", "The crystal lies 75 meV per atom above another structure of this formula, one from OQMD in space group P4/mmm."]}, "run_times": {"this_property": ["r²SCAN single point with band energies (8 atoms, 400 k-points, bands at 102 k-points): 29 s on 4 vCPUs (Intel Xeon).", "r²SCAN single point with band energies, 4 runs (8 atoms, 400 k-points): from 8 s to 30 s (both of those: bands at 320 k-points) on 16 vCPUs, summing to 69 s.", "BoltzTraP2, band interpolation and Boltzmann transport, 3 runs (8 atoms, 6 bands): from 4 s (102 irreducible k-points) to 6 s (672 irreducible k-points) on 4 vCPUs (AMD EPYC), summing to 15 s.", "Together these used 21 vCPU-minutes."]}}